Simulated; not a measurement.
{"formula": "Y2RhGa3", "space_group": "P6_3/mmc", "property": "electric field gradients and quadrupole couplings", "method": {"name": "r²SCAN", "program": "dft", "known_error": "In our tests on 74 crystals, none a known magnet or with a U, 83 quadrupole couplings lay typically 10% from the measured ones, but small ones can be far off, and in four salts with nearly degenerate d orbitals Fe's Mössbauer splittings were mostly 1.6 to 3 times too large."}, "notes": ["The gradients are for atoms at rest. Vzz is the tensor's principal value of largest size. A coupling is the size of eQVzz/h, for the isotope's tabulated quadrupole moment Q (Stone, IAEA, INDC(NDS)-0833, 2021).", "The gradients are those of the magnetic state, whose order, uneven filling of the orbitals or slight distortion can give a site a gradient or an asymmetry that the structure's symmetry forbids. Where it makes a site's atoms differ, the largest is given. An NQR line leaves out the hyperfine field of that order, which would split it."], "caution": "Some of these results are doubtful; see the notes after them.", "values": {"sites": {"Y": {"Vzz_1e21_V_per_m2": 1.8, "asymmetry": 0.0}, "Rh": {"Vzz_1e21_V_per_m2": 4.42, "asymmetry": 0.0}, "Ga": {"Vzz_1e21_V_per_m2": -7.36, "asymmetry": 0.37, "Vzz_axis": "along c", "isotope": "69Ga", "quadrupole_coupling_size_MHz": 30.4, "highest_NQR_line_MHz": 15.5}}}, "structure": {"cell": {"a": 5.49, "c": 8.584}, "sites": [["Y", "4f", "1/3", "2/3", 0.0526], ["Rh", "2a", 0, 0, 0], ["Ga", "6h", 0.8354, 0.6708, 0.25]], "relaxed_in": "r²SCAN", "starting_structure": "a calculated one from the Alexandria database"}, "ground_state": {"method": "r²SCAN", "program": "dft", "energy_above_hull_meV_per_atom": 65, "magnetic_order": "ferromagnetic"}, "notes_on_the_results": {"notes": ["By Löwdin's projections, Ga's p orbital along the axis of Vzz holds 0.93 electrons, and the two across it 0.73 each on average. These counts move charge from anions to cations, so they compare only between sites with like neighbours, and to about 0.03 electron. In our tests an imbalance of under 0.2 electron followed the gradient poorly.", "At Y and Rh, a coarser mesh of k-points may change the gradient by up to a quarter, or by 0.04 × 10²¹ V/m² where it is small.", "The remaining notes are on the crystal's structure and ground state.", "Another structure of this formula, one from Alexandria in space group Cm, lies 28 meV per atom below the crystal.", "DFT often gives a metal weak moments that the real one lacks, so this one's may not be real."]}, "run_times": {"this_property": ["r²SCAN single point with electric field gradients, 2 runs (12 atoms, spin-polarised): 36 s (486 k-points) and 71 s (1,152 k-points) on 16 vCPUs (Intel Xeon).", "r²SCAN single point (12 atoms, 486 k-points, spin-polarised): 40 s on 16 vCPUs (Intel Xeon).", "Together these used 39 vCPU-minutes."]}}